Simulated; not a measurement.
{"formula": "InTa0.25Nb0.75O4", "space_group": "P2/c", "property": "random alloy", "of": {"alloy": "InTa1-xNbxO4", "x": 0.75}, "method": {"name": "r²SCAN on a special quasirandom cell of 120 atoms, at 0 K and without the entropy of mixing; the gap is HSE06's without spin–orbit coupling, self-consistent on one k-point, plus what a dense mesh adds in the end members, and with degenerate band edges averaged", "program": "The DFT code, and icet 4.0 for the arrangement", "known_error": "In our tests on 35 oxides of early transition metals to which it gave over 4 eV, HSE06's gap was always wider than the measured one, mostly an edge of absorption, by 1.0 eV on average; in 15 alloys, mostly of tetrahedral semiconductors, its bowing was 0.2 eV off on average."}, "notes": ["A point with no name holds a band edge of an end member, and in the alloy may lie on a valley's slope.", "In our tests two codes' mixing energies differed by up to 1.3 meV per atom, which here would be 0.04 eV in the interaction parameter.", "The distances are means over each shared site's 6 nearest atoms.", "Coordinates of k are in the reciprocal axes of the conventional cell."], "values": {"band_gap_eV": 4.88, "band_gap_with_spin_orbit_eV": 4.88, "gap_type": "indirect", "valence_top_at": "near k = (0.33, 0, −0.26)", "conduction_bottom_at": "near k = (0.13, 0, 0.45)", "least_direct_gap_eV": 5.02, "gaps_to_the_conduction_edge_at_other_points_eV": {"near k = (0.23, 0, −0.4)": 4.95, "zone-boundary point k = (0, 0.5, 0)": 4.96, "near k = (0.04, 0.5, −0.13)": 4.98, "near k = (0.27, 0.5, −0.36)": 5.16}, "bowing_at_this_x_eV": 0.33, "end_members_gaps_in_this_structure_eV": {"InTaO4": 5.32, "InNbO4": 4.81}, "mixing_energy_meV_per_atom": -0.1, "interaction_parameter_eV_per_shared_site": -0.003, "formation_energy_eV_per_atom": -2.541, "density_g_per_cm3": 6.72, "volume_Å3_per_atom": 12.09, "volume_above_vegards_law_percent": 0.0, "mean_nearest_neighbour_distances_Å": {"Ta–O": 2.0, "Nb–O": 2.01}}, "structure": {"cell": {"a": 4.854, "b": 5.797, "c": 5.158, "beta": 91.1}, "sites": [["In", "2e", 0, 0.1801, 0.25], [{"Ta": 0.25, "Nb": 0.75}, "2f", 0.5, 0.6769, 0.25], ["O", "4g", 0.2403, 0.1192, 0.5988], ["O", "4g", 0.2853, 0.3972, 0.0621]], "relaxed_in": "r²SCAN", "starting_structure": "one between the relaxed InTaO4 and InNbO4, both begun in the structure of InTaO4, which is a measured one from the Crystallography Open Database"}, "ground_state": {"method": "r²SCAN", "program": "dft", "energy_above_hull_meV_per_atom": 0}, "notes_on_the_results": {"notes": ["The structure is the supercell's average, in InTaO4's symmetry, and the atoms lie up to 0.02 Å from its sites. A learned potential took the relaxation's first steps, and DFT finished it.", "The formation energy is relative to tetragonal In, bcc Nb, bcc Ta and O₂ molecules."]}, "run_times": {"this_property": ["r²SCAN single point, 3 runs (12 atoms): from 5 s (48 k-points) to 14 s (72 k-points, spin-polarised) on 4 vCPUs (Intel Xeon), summing to 30 s.", "r²SCAN relaxation (12 atoms, 72 k-points, 6 steps): 8 s on 4 vCPUs (Intel Xeon).", "r²SCAN single point with band energies (12 atoms, 72 k-points, bands at 149 k-points): 15 s on 16 vCPUs (Intel Xeon).", "r²SCAN single point with band energies, 2 runs (12 atoms, 72 k-points): 6 s (bands at 20 k-points) and 7 s (bands at 21 k-points) on 4 vCPUs (Intel Xeon).", "r²SCAN+SOC single point with band energies (12 atoms, 48 k-points, bands at 16 k-points): 6 s on 16 vCPUs (AMD EPYC).", "The learned potential PET-MAD, first guess at the structure, which DFT may not use (12 atoms): 9 s on 4 vCPUs (AMD EPYC).", "r²SCAN single point, 4 runs (12 atoms): from 8 s (80 k-points) to 19 s (72 k-points, spin-polarised) on 4 vCPUs, summing to 55 s.", "r²SCAN relaxation (12 atoms, 72 k-points, 6 steps): 27 s on 4 vCPUs (Intel Xeon).", "r²SCAN relaxation (120 atoms, 2×2×2 k-mesh, 4 steps): 2.1 min on 16 vCPUs (Intel Xeon).", "r²SCAN single point with band energies, 2 runs: 8 s (12 atoms, 72 k-points, bands at 149 k-points) and 51 s (120 atoms, 1 k-point, bands at 7 k-points) on 16 vCPUs (Intel Xeon).", "r²SCAN single point with band energies, 4 runs (12 atoms): from 9 s (72 k-points, bands at 20 k-points) to 13 s (72 k-points, bands at 60 k-points) on 4 vCPUs (Intel Xeon), summing to 40 s.", "The learned potential PET-MAD, relaxations of the shaken end members, with the choice of their supercell (120 atoms): 50 s on 4 vCPUs (AMD EPYC).", "HSE06 single point with band energies, 4 runs (12 atoms, bands at 7 k-points): from 12 s (36 k-points) to 24 s (10 k-points) on 16 vCPUs (Intel Xeon), summing to 73 s.", "icet and the learned potential PET-MAD, search for a special quasirandom structure, and its relaxation to start DFT from (120 atoms): 32 s on 4 vCPUs (AMD EPYC).", "r²SCAN+SOC single point with band energies, 2 runs (12 atoms, 10 k-points, bands at 7 k-points): 15 s each on 4 vCPUs (Intel Xeon).", "HSE06 single point with unfolded bands (120 atoms, 1 k-point, bands at 7 k-points): 56 min on 16 vCPUs (Intel Xeon).", "Together these used 17 vCPU-hours.", "Of these, the runs added for a random alloy's supercell (methods run: r²SCAN, a learned potential, HSE06, r²SCAN+SOC) used 16 vCPU-hours.", "A calculation may also rest on runs that weren't added for it.", "Its runs, timed or not, include those on its pure end members."]}}